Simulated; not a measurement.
{"material": "amorphous Si₈₆Ti₁₄ oxide", "nominal_atomic_percent": {"O": 66.67, "Si": 28.67, "Ti": 4.67}, "how_its_cells_were_made": "The learned potential PET-MAD-S 1.6 cooled 6 melts of about 100 atoms (starting temperature 4100 to 4500 K) at 90 to 99 K/ps, with its pressure corrected to DFT's, to 45% of their starting temperature, and then to 300 K in a few ps. VASP, in r²SCAN+rVV10 without spin, then relaxed each glass's atoms and volume at 0 K. Springs kept the hot anions from pairing. So fast a quench leaves more disorder than a real glass has, and the composition may really crystallise or unmix.", "cell": "Number 5 of 6. One cell's values scatter about the glass's.", "atoms_in_the_cell": {"O": 66, "Si": 29, "Ti": 4}, "structure": {"method": "A learned potential's quench, last relaxed in r²SCAN+rVV10 by our DFT code.", "cubic_cell_side_angstrom": 11.219, "positions_angstrom": {"O": [[10.15, 1.96, 9.37], [3.6, 5.53, 3.68], [0.16, 11.01, 0.66], [6.19, 9.24, 9.58], [9.95, 8.83, 0.57], [7.48, 11.08, 4.83], [3.12, 9.23, 3.83], [6.26, 2.89, 10.96], [9.54, 2.07, 6.88], [4.42, 8.07, 7.83], [2.41, 0.9, 1.73], [10.04, 0.23, 5.03], [11.09, 4.22, 10.36], [3.71, 2.49, 10.7], [5.08, 2.69, 2.0], [5.18, 2.62, 8.54], [5.66, 9.4, 3.13], [3.61, 2.96, 4.15], [4.82, 6.94, 10.3], [7.31, 8.65, 1.24], [10.34, 4.51, 5.58], [5.4, 5.22, 5.66], [5.08, 10.06, 5.52], [9.86, 7.15, 5.0], [1.27, 4.23, 7.16], [1.28, 8.7, 0.0], [5.21, 0.89, 3.97], [6.94, 3.5, 6.72], [7.6, 1.74, 8.5], [9.04, 5.14, 0.39], [5.01, 9.84, 0.64], [7.08, 4.47, 1.84], [9.08, 9.74, 3.2], [10.99, 9.92, 9.47], [0.2, 0.2, 7.3], [2.32, 3.86, 2.0], [5.89, 1.08, 6.54], [0.15, 6.4, 0.54], [1.03, 2.15, 11.06], [8.75, 1.21, 2.92], [4.78, 4.9, 0.69], [8.78, 4.09, 8.64], [2.75, 6.56, 0.66], [9.7, 2.34, 0.62], [4.89, 7.56, 4.8], [9.48, 3.83, 2.69], [5.28, 0.48, 10.05], [0.51, 2.21, 5.6], [7.17, 6.35, 8.9], [5.05, 7.36, 1.65], [0.05, 1.67, 2.57], [7.93, 5.18, 4.86], [6.3, 3.23, 4.22], [8.8, 6.56, 2.48], [1.4, 4.36, 4.46], [9.81, 6.36, 9.49], [0.92, 10.41, 3.07], [3.56, 9.6, 9.7], [8.88, 6.17, 7.06], [10.51, 9.01, 7.0], [1.28, 7.83, 2.47], [3.08, 6.21, 6.19], [2.31, 7.07, 8.89], [1.83, 9.38, 7.81], [0.83, 8.61, 4.91], [0.48, 6.77, 6.75]], "Si": [[5.04, 2.44, 3.6], [0.58, 3.82, 5.73], [5.95, 0.17, 5.22], [9.03, 2.51, 8.35], [2.7, 4.17, 3.54], [9.78, 2.28, 2.24], [4.22, 6.13, 5.06], [10.36, 5.58, 10.81], [5.87, 3.76, 1.05], [11.18, 9.63, 11.05], [8.61, 5.02, 1.94], [10.98, 7.93, 5.89], [6.38, 2.22, 7.55], [10.68, 1.14, 6.21], [8.63, 5.71, 8.56], [5.75, 8.82, 1.64], [4.34, 6.43, 0.54], [5.0, 10.13, 10.27], [9.29, 5.72, 5.58], [1.55, 9.01, 3.55], [4.64, 9.06, 4.33], [8.84, 11.17, 3.97], [0.29, 9.93, 7.92], [6.67, 4.3, 5.35], [0.89, 0.38, 2.0], [1.38, 7.36, 0.91], [5.13, 2.09, 10.07], [10.78, 2.66, 10.67], [3.01, 8.54, 8.58]], "Ti": [[5.8, 7.58, 8.97], [8.9, 8.38, 1.98], [1.86, 5.95, 7.46], [2.5, 2.46, 0.81]]}}, "density": {"method": "The volume that VASP's r²SCAN+rVV10 gave after the learned potential's quench.", "known_error": "It was 4% from the measured density (root mean square) in 45 oxide glasses and dense films.", "g_per_cm3": 2.42}, "thermal_conductivity": {"method": "Calculated by the harmonic theory of Allen and Feldman, in r²SCAN+rVV10 without spin, by our plane-wave PAW DFT code. That relaxed the cell's atoms again at its volume, to 0.003 eV/Å, and found its force constants by perturbation theory, at 500 eV and Γ. They were interpolated to 4×4×4 wavevectors, with the long-ranged forces of the Born charges. A mode's diffusivity sums its couplings to the others by the heat flux, and we gave that sum's delta function a Gaussian's standard deviation of 1.5 meV, which is four spacings of the lower half of the modes. The modes have Bose–Einstein statistics, and the structure is frozen at every temperature. Anharmonicity, the long free paths of sound waves, any electrons' heat and a film's interfaces are left out.", "known_error": "It usually reads low, and it failed its check on films. For about 55 bulk oxide glasses at room temperature, it gave a median 0.8 of the measured value, and 0.65 to 1.1 for eight in ten. About a quarter of those were measured as diffusivities, which we multiplied by our own heat capacities. For 19 oxide and nitride films the median was 0.8 too, but that range was 0.5 to 1.6, and it predicted the changes between one laboratory's films no better than assuming none. In–Zn and In–Ga–Zn oxides read 0.45 to 0.75, and no oxide of Hf or Zr could be checked. Other temperatures are nearly unchecked, and the cold values can be much lower still, as Si₃N₄'s was at 100 K.", "at_300_k_w_per_m_k": 0.983, "along_x_y_and_z_at_300_k_w_per_m_k": [1.01, 1.06, 0.88], "by_temperature_w_per_m_k": {"100 K": 0.496, "150 K": 0.686, "200 K": 0.817, "250 K": 0.912, "300 K": 0.983, "400 K": 1.08, "500 K": 1.14, "600 K": 1.18}}, "dielectric_response": {"method": "Perturbation theory in r²SCAN+rVV10 by our DFT code, on a shifted 2×2×2 mesh, with the ions' part from the harmonic modes at Γ. One soft mode can dominate that part in a cell.", "known_error": "These weren't themselves checked against measurements. In 356 oxide cells both constants were a median 2% above those of a method in VASP, whose static constant erred by about 25% against measured oxides. That one was 1.6 to 1.8 times too high for five of nine films with much La or Zr, and only 0.4 to 0.6 of the four highest measured constants, those of Nb₂O₅, SrTa₂O₆, LaLuO₃ and a bismuth borate.", "electronic_dielectric_constant": 2.4, "static_dielectric_constant": 4.55, "mean_born_charges_e": {"O": -1.71, "Si": 3.39, "Ti": 3.66}}, "run_times": ["r²SCAN+rVV10 relaxation, perturbation theory with a field and Allen–Feldman sums in our DFT code (99 atoms): 441 s on 16 vCPUs (AMD EPYC)."]}